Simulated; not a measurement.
{"material": "perovskite SrTiO₃ with 1 Ga for Ti and 1 Ta for Ti in 4 formula units, in the lowest arrangement found, stress-free", "wanted": "its permittivity, soft modes and gap, as a capacitor's dielectric", "series": ["perovskite SrTiO₃ with n times 1 Ga for Ti and 1 Ta for Ti, in the lowest arrangement found, stress-free: the share changes", "perovskite SrTiO₃ with 1 M for Ti and 1 Ta for Ti in 4 formula units, in the lowest arrangement found, stress-free: M changes", "perovskite SrTiO₃ with 1 Ga for Ti and 1 M for Ti in 4 formula units, in the lowest arrangement found, stress-free: M changes", "perovskite SrTiO₃ with 1 Ga for Ti in 4 formula units, made neutral, in the lowest arrangement found, stress-free: what makes it neutral changes"], "method": "Plane-wave PAW DFT in VASP 6.6.1 (a patched build, r10), at 0 K and without spin, in a neutral periodic cell, Sr₄Ti₂GaTaO₁₂. It has a cutoff of 600 eV, mostly the GW potentials, a correction for Pulay stress, and 16 k-points, moved a quarter of a step off Γ. The learned potential PET-MAD relaxed all 3 distinct arrangements of the added and missing atoms. It then searched for distortions from 40 shaken starts, and PBEsol relaxed its lowest 3 minima and went on from the lowest. As the cell repeats, its added Ta and Ga atoms form endless rows of sites under 4 Å apart. Each functional relaxed the atoms and the lattice itself, and went on downhill wherever a vibration at Γ was unstable, alone or with a strain, whose stiffness was taken from the learned potential. So only distortions with this cell's period were tried. Force constants are by central differences: along all 57 directions in PBEsol, and along the soft and polar ones (13 in r²SCAN+rVV10 and 14 in the LDA) in the others, with PBEsol's between the rest. Optical permittivities and Born charges are by perturbation theory, which VASP doesn't have for meta-GGAs. So each permittivity that is labelled r²SCAN+rVV10 has that functional's structure and forces, but PBEsol's optical part and Born charges on that structure. For fields of 1 MV/cm, the atoms are relaxed at fixed strain under the field's forces on their zero-field Born charges, with the symmetry that the field leaves. Gaps are on a finer mesh through Γ. A hybrid's is for the r²SCAN+rVV10 structure, as PBEsol's gap there plus the hybrid's change from it on a coarse mesh. The dielectric-dependent hybrid is PBE0 with its share of exact exchange set to 1 over PBEsol's mean optical permittivity there. In r²SCAN+rVV10 the force on an atom of Ga has a numerical ripple as it crosses the real-space grid. That was measured by sliding the whole crystal rigidly, at one k-point, and taken off the force constants, though some of it remains in the structure and in the values in a field. ", "definitions": "Permittivities are relative and at fixed strain, for one domain with classical ions at 0 K, and have no part from moving walls, hopping defects or carriers. a, b and c are the conventional axes of the ideal perovskite structure, as this cell deforms them. Where it shears them, values along a, b and c are along the three perpendicular directions that lie nearest to them. A mean is a third of the trace. A numerical range is for every force constant being 0.1 eV/Å² stiffer or softer, and a permittivity is given as over a value where a direction that carries a dipole is too flat to resolve. The permittivity between two fields is the change in electric displacement over the change in field, each applied to the relaxed cell. An axis's soft mode is the lowest transverse vibration that gives at least a tenth of the ions' permittivity along it, or else the one that gives most. Where several give about a tenth, a slight change in the forces can change which that is. A negative frequency is an imaginary one. A polar distortion is one that allows a polarisation which the ions on their ideal sites wouldn't, and may be only a dopant's off-centring. Shifts are from the nearest ideal sites, less the anions' mean shift. Their polarisation has no part from the electrons, and includes that of the atoms that move around a dopant or vacancy, which isn't ferroelectricity. Space groups hold within 0.012 Å, and coordinations are Hoppe's effective ones. A cell's framework is the bonds of the cations on Ti's sites, up to 1.3 times each one's mean length. The cell counts as its phase while it keeps most of the ideal framework's bonds, gains few others, and keeps roughly its shape, so it may be tilted, distorted, or rebuilt around a dopant.", "known_errors": ["Against measurements, where the first method is judged by marks that were set beforehand. In these checks alone, a cell with any polar distortion counts as having a 1/ε of 0, since none of the measured crystals is ferroelectric.", "1/ε of titanates and KTaO₃ at room temperature, in r²SCAN+rVV10, PBEsol and the LDA: 5 values are off by a mean 46%, 61% and 32%, or with signs −43%, −61% and −12% (mark 20%). That misses. Scored again afterwards, with each polar cell's own permittivity: 5 values are off by a mean 36%, 42% and 32%, or with signs −33%, −41% and −12%.", "1/ε of rutile, titanates and BaZrO₃ under 50 K, in r²SCAN+rVV10, PBEsol and the LDA: 6 values are off by a mean 32%, 49% and 31%, or with signs −27%, −49% and −2.7% (mark 20%). That misses.", "1/ε between undoped oxides or their axes, in r²SCAN+rVV10, PBEsol and the LDA: 20 changes are off by 23%, 24% and 26% of their mean size (mark 50%); the sign is right in 20, 20 and 20 of 20 (mark 80%). That passes. Scored again afterwards, with each polar cell's own permittivity: 20 changes are off by 24%, 26% and 26% of their mean size; the sign is right in 20, 19 and 20 of 20.", "1/ε with doping or alloying, in rutile, perovskites and MgO, where Al in rutile has only a sign, in r²SCAN+rVV10, PBEsol and the LDA: 7 changes are off by 132%, 122% and 136% of their mean size (mark 50%); the sign is right in 8, 5 and 7 of 10 (mark 80%). That misses. Scored again afterwards, with each polar cell's own permittivity: 7 changes are off by 62%, 72% and 63% of their mean size; the sign is right in 8, 6 and 7 of 10.", "Whether a crystal, alloy or strained film is ferroelectric when cold, in r²SCAN+rVV10, PBEsol and the LDA: it's right in 17, 15 and 17 of 19 (mark 80%). That passes.", "SrTiO₃'s permittivity between ±1 MV/cm at room temperature, from a fit that is probably extrapolated, and which of two directions in rutile a field lowers more, in r²SCAN+rVV10, PBEsol and the LDA: 1 value is off by 39%, 54% and 17%, or with signs 39%, 54% and 17% (mark 30%); the sign is right in 1, 1 and 1 of 1 (mark 100%). That misses.", "Undoped oxides' soft modes at room temperature, in r²SCAN+rVV10, PBEsol and the LDA: 11 values are off by a mean 17%, 27% and 15%, or with signs −14%, −27% and −9% (mark 15%). That misses.", "Undoped oxides' lattice constants at room temperature, in r²SCAN+rVV10, PBEsol and the LDA: 12 values are off by a mean 0.2%, 0.3% and 1.2%, or with signs −0.2%, −0.3% and −1.2% (mark 0.5%). That passes.", "Undoped oxides' optical permittivity, which for the first method is PBEsol's on its structure, in r²SCAN+rVV10, PBEsol and the LDA: 7 values are off by a mean 15%, 16% and 15%, or with signs 15%, 16% and 15% (mark 10%). That misses.", "Undoped oxides' gaps, mostly optical ones, in HSE06, the dielectric-dependent hybrid, r²SCAN+rVV10, PBEsol and the LDA: 18 values are off by a mean 8%, 6%, 29%, 42% and 40%, or with signs −2.6%, 3.0%, −29%, −42% and −40% (mark 10%); 11 changes are off by 38%, 20%, 38%, 48% and 43% of their mean size (mark 50%); the sign is right in 10, 11, 10, 9 and 10 of 11 (mark 80%). That passes.", "Undoped SrTiO₃ is slightly ferroelectric here in r²SCAN+rVV10 and PBEsol, but not in the LDA, so a change that undoes this can raise its permittivity. The real crystal isn't polar even when cold, because of its ions' quantum motion, which is left out here.", "A ferroelectric cell's permittivity is that of one frozen domain. So a dopant or strain that makes it more polar can lower it here, and yet raise it at room temperature, by bringing the Curie point nearer. No such permittivity has a check against measurements.", "A finer k-mesh moved a soft mode's force constant by up to 0.1 eV/Å² in rutile, anatase and SrTiO₃, which is about 3% of a permittivity of 100, and 30% of one of 1,000. Equivalent axes can differ by as much. Four cases were repeated whole on finer meshes, which moved their gaps by under 1%.", "In the first 63 repeats in Quantum ESPRESSO, with other potentials, PBEsol's 1/ε differed by a median 3%. Soft crystals differed more: KTaO₃'s permittivity was about 330 here and 2,500 there, and BaO's 109 and 75.", "A doped cell is one arrangement, and not an average over them. So the arrangement, and the cell's shape, can decide the sign of a change, and of a trend with the share.", "The learned potential slightly favours polar forms. Of the first 135 cells that were searched again from another seed, two ended lower, by 1 and 4 meV per formula unit. "], "doubts": ["Some of these results are doubtful; see the notes after them."], "optical_permittivity_along_a_b_c": {"PBEsol on the r²SCAN+rVV10 structure": [5.33, 5.33, 5.37], "PBEsol": [5.33, 5.33, 5.34]}, "along b (the most polarisable axis in PBEsol)": {"static_permittivity's_numerical_range": {"r²SCAN+rVV10": [73.0, 79.4], "PBEsol": [87.0, 101]}, "permittivity_between_fields_of_±1_MV_per_cm": {"r²SCAN+rVV10": 71.9, "PBEsol": 81.9}, "polarisation_gained_in_each_field_uC_per_cm2": {"r²SCAN+rVV10": [6.28, 6.28], "PBEsol": [7.16, 7.16]}, "energy_stored_in_each_field_J_per_cm3": {"r²SCAN+rVV10": [3.04, 3.04], "PBEsol": [3.39, 3.39]}}, "soft_mode_along_a_b_c_per_cm": {"r²SCAN+rVV10": [101, 101, 106], "PBEsol": [94, 94, 111]}, "its_share_of_the_ions'_permittivity": {"r²SCAN+rVV10": [0.11, 0.11, 0.76], "PBEsol": [0.13, 0.13, 0.15]}, "the_cell's_lowest_and_highest_optical_vibration_per_cm": {"PBEsol": [40, 846]}, "gap_eV": {"r²SCAN+rVV10": 2.27, "PBEsol": 1.92, "HSE06": 3.39, "dielectric-dependent hybrid": 3.57}, "dielectric-dependent_hybrid's_share_of_exact_exchange": 0.187, "space_group": {"r²SCAN+rVV10": "P4, with a polar distortion", "PBEsol": "P4, with a polar distortion", "LDA": "P4/m"}, "a_b_c_A": {"r²SCAN+rVV10": [3.897, 3.897, 3.953], "PBEsol": [3.892, 3.892, 3.955]}, "angles_deg": {"r²SCAN+rVV10": [90.0, 90.0, 90.0], "PBEsol": [90.0, 90.0, 90.0]}, "volume_per_formula_unit_A3": {"r²SCAN+rVV10": 60.02, "PBEsol": 59.9}, "polarisation_of_the_ions'_shifts_by_formal_charges_uC_per_cm2": {"r²SCAN+rVV10": 4.4, "PBEsol": 5.5}, "what_explains_them_in_r²SCAN+rVV10": {"by_element": {"Sr": {"shortest_bond_A": 2.628, "coordination": 10.9, "largest_shift_A": 0.16}, "Ta": {"shortest_bond_A": 1.956, "coordination": 6.0, "largest_shift_A": 0.01}, "Ga": {"shortest_bond_A": 1.965, "coordination": 6.0, "largest_shift_A": 0.01}, "Ti": {"shortest_bond_A": 1.883, "coordination": 5.9, "largest_shift_A": 0.06}, "O": {"largest_shift_A": 0.34}}, "framework's_bonds": {"ideal": 24, "lost": 0, "new": 0}, "valence_edge": {"elements'_shares": {"O": 0.97}}, "conduction_edge": {"elements'_shares": {"Ti": 0.67, "Ta": 0.29}}}, "changes": {"from": "perovskite SrTiO₃, stress-free", "the permittivity between fields of ±1 MV/cm along the most polarisable axis": {"r²SCAN+rVV10": -167.1, "PBEsol": -185.1, "methods_agree_on_the_sign": "yes"}, "the gap, in eV": {"r²SCAN+rVV10": -0.11, "PBEsol": -0.2, "HSE06": -0.1, "dielectric-dependent hybrid": 0.15, "methods_agree_on_the_sign": "no"}}, "r²SCAN+rVV10_structure": {"cell_A": [[3.897, 3.897, 0.0], [3.897, -3.897, 0.0], [0.0, 0.0, -7.906]], "fractional_positions": {"Sr": "0.0000 0.0000 0.4836; 0.0000 0.0000 0.0187; 0.5000 0.5000 0.4836; 0.5000 0.5000 0.0187", "Ta": "0.0000 0.5000 0.7497", "Ga": "0.0000 0.5000 0.2496", "Ti": "0.5000 0.0000 0.7551; 0.5000 0.0000 0.2564", "O": "0.0000 0.5000 0.5015; 0.0000 0.5000 0.9970; 0.2946 0.2924 0.7489; 0.5000 0.0000 0.5020; 0.2454 0.2412 0.2488; 0.5000 0.0000 0.9933; 0.2076 0.7946 0.7489; 0.2588 0.7454 0.2488; 0.7924 0.2054 0.7489; 0.7054 0.7076 0.7489; 0.7412 0.2546 0.2488; 0.7546 0.7588 0.2488"}}, "notes_on_the_results": {"doubts": ["The cell has a polar distortion in r²SCAN+rVV10 and PBEsol but not in the LDA, so their static permittivities lie on opposite sides of a polar instability.", "In r²SCAN+rVV10 and PBEsol the cell is polar, so its permittivity may be a frozen ferroelectric's, and far from that at room temperature."]}, "run_times": ["a search with the learned potential PET-MAD (20 atoms): 112 s on 16 vCPUs (AMD EPYC).", "PBEsol relaxation in VASP, 4 runs (20 atoms): 131 to 1,329 s each on 16 vCPUs (AMD EPYC, Intel Xeon).", "PBEsol forces on displaced atoms in VASP, 2 runs (20 atoms): 746 to 1,167 s each on 16 vCPUs (AMD EPYC).", "r²SCAN+rVV10 relaxation in VASP (20 atoms): 1,119 s on 16 vCPUs (AMD EPYC).", "PBEsol permittivity and Born charges by perturbation theory in VASP, 2 runs (20 atoms): 596 to 728 s each on 16 vCPUs (AMD EPYC).", "r²SCAN+rVV10 forces on displaced atoms in VASP, 3 runs (20 atoms): 537 to 1,057 s each on 16 vCPUs (AMD EPYC, Intel Xeon).", "r²SCAN+rVV10 forces on a crystal that slides across the grid in VASP (20 atoms): 353 s on 16 vCPUs (Intel Xeon).", "r²SCAN+rVV10 relaxation under constant forces in VASP, 2 runs (20 atoms): 438 to 1,233 s each on 16 vCPUs (AMD EPYC, Intel Xeon).", "r²SCAN+rVV10 levels on a fine mesh in VASP (20 atoms): 437 s on 16 vCPUs (AMD EPYC).", "PBEsol relaxation under constant forces in VASP (20 atoms): 235 s on 16 vCPUs (AMD EPYC).", "PBEsol levels on a fine mesh in VASP, 2 runs (20 atoms): 191 to 258 s each on 16 vCPUs (AMD EPYC).", "LDA relaxation in VASP (20 atoms): 505 s on 16 vCPUs (AMD EPYC).", "LDA forces on displaced atoms in VASP, 2 runs (20 atoms): 234 to 492 s each on 16 vCPUs (AMD EPYC).", "LDA permittivity and Born charges by perturbation theory in VASP (20 atoms): 737 s on 16 vCPUs (AMD EPYC).", "LDA relaxation under constant forces in VASP (20 atoms): 232 s on 16 vCPUs (AMD EPYC).", "LDA levels on a fine mesh in VASP (20 atoms): 224 s on 16 vCPUs (AMD EPYC).", "HSE06 single point in VASP (20 atoms): 807 s on 32 vCPUs (AMD EPYC).", "dielectric-dependent hybrid single point in VASP (20 atoms): 1,418 s on 32 vCPUs (AMD EPYC)."]}